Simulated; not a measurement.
{"formula": "BaSr2CaSb2O", "space_group": "I4mm", "property": "second-order optical susceptibility", "method": {"name": "r²SCAN perturbation theory to third order, for the electrons at low frequency with the ions held, on the structure from r²SCAN+rVV10", "program": "The DFT code, with our own scripts for the figures over directions", "known_error": "In our tests on CdTe, ZnGeP₂, GaAs and ZnO, whose gaps in r²SCAN are under 1.5 eV, the largest entries were 1.2, 1.2, 1.35 and 3.2 times those measured with infrared light (ZnO's by Zu et al., arXiv:2304.14532), and a smaller entry was far rougher."}, "notes": ["The response has local fields but no excitons, and keeps r²SCAN's own gap, which is about 1.3 eV on its k-mesh, though a mesh can miss the band edges.", "d is half of χ⁽²⁾, in Voigt's notation with x, y and z along a, b and c. Symmetry, and Kleinman's at low frequency, gives the entries that aren't listed, and all change sign in the inverted crystal.", "A powder's d is Kurtz and Perry's root mean square over orientations, which ignores phase matching. The largest d is a size, without its sign.", "The values leave out spin–orbit coupling.", "The remaining notes are on the crystal's structure and ground state.", "The gap in r²SCAN+rVV10 is typically 20 to 30% too narrow, by our tests.", "With spin–orbit coupling a gap in r²SCAN+rVV10 is usually too narrow, so it needn't be nearer the real one than the gap without."], "structure": {"cell": {"a": 4.958, "c": 17.539}, "sites": [["Ba", "2a", 0, 0, 0], ["Sr", "4b", 0, 0.5, 0.182], ["Ca", "2a", 0, 0, 0.336], ["Sb", "2a", 0, 0, 0.5421], ["Sb", "2a", 0, 0, 0.8123], ["O", "2a", 0, 0, 0.2039]], "relaxed_in": "r²SCAN+rVV10", "starting_structure": "a calculated one from the Open Quantum Materials Database"}, "values": {"powder_d_pm_per_V": 11.6, "largest_d_with_pump_and_harmonic_polarised_alike_pm_per_V": 16.8, "light_polarised_for_that_d": "along c", "d_pm_per_V": {"d33": -16.8, "d31": 11.7}, "refractive_indices_for_light_polarised": {"across c": 2.768, "along c": 2.691}, "miller_ratio_pm_per_V": 0.042}, "ground_state": {"method": "r²SCAN+rVV10", "program": "dft", "energy_above_hull_meV_per_atom": 80, "magnetic_order": "none"}, "notes_on_the_results": {"notes": ["Miller's ratio is the powder's d over the cube of the mean linear susceptibility. The run bounds its own numerical error at 0.01 pm/V in an entry of d."]}, "run_times": {"this_property": ["r²SCAN DFPT Raman tensors and χ⁽²⁾ with their ground state (7 atoms, 5×5×5 k-mesh, 14×14×14 k-mesh for the density and further k-points of its own for the field's response): 8.5 min on 16 vCPUs (Intel Xeon)."]}}